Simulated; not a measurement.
{"formula": "Sr2MgPt3As4", "space_group": "P-4m2", "property": "Bader charges", "method": {"name": "r²SCAN, with Bader's analysis of the density", "program": "our DFT code", "known_error": "In our tests on over 100 crystals, our DFT code's and VASP's mean charges of an element differed by 0.01 e in the median, and by about 0.3 e at most, in perchlorates, where our DFT code's match a calculation with all the electrons."}, "notes": ["Sites are numbered by element in the order of the structure's list, and are given only where an element's atoms differ by 0.05 e or more.", "A Bader charge is not an oxidation state: in a salt it's usually smaller, and in an alloy it also counts how the atoms share the space.", "Our own script averages the atoms' charges, and gives any maximum of the density on a bond between two like atoms of a non-metal or metalloid to those atoms.", "Electrons between the atoms, as in an electride, count as an atom's unless the density has a maximum there.", "The values leave out spin–orbit coupling."], "values": {"mean_charges_e": {"Sr": 1.44, "Mg": 1.61, "Pt": -0.86, "As": -0.48}, "charges_of_unlike_sites_e": {"Pt1": -0.99, "Pt2": -0.79, "As1": 0.01, "As2": 0.01, "As3": -0.96}, "mean_basin_volumes_Å3": {"Sr": 18.3, "Mg": 6.3, "Pt": 24.4, "As": 22.3}}, "structure": {"cell": {"a": 4.437, "c": 10.43}, "sites": [["Sr", "2g", 0, 0.5, 0.2609], ["Mg", "1a", 0, 0, 0], ["Pt", "1b", 0.5, 0.5, 0], ["Pt", "2g", 0, 0.5, 0.6141], ["As", "1c", 0.5, 0.5, 0.5], ["As", "1d", 0, 0, 0.5], ["As", "2g", 0, 0.5, 0.857]], "relaxed_in": "r²SCAN", "starting_structure": "a calculated one from the Alexandria database"}, "ground_state": {"method": "r²SCAN", "program": "our DFT code", "energy_above_hull_meV_per_atom": 90, "magnetic_order": "none"}, "run_times": {"this_property": ["Our DFT code, r²SCAN single point with Bader charges (10 atoms, 432 k-points): 50 s on 4 vCPUs (AMD EPYC)."]}}